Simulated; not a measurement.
{"title": "Infrared bands before and after a step. First ligand exchange, on GaN(10-10), with one NH₂ on each top Ga and one H on each top N: HfCl₄ binds at N–H and loses Cl as HCl", "sort": "first ligand exchange", "process": "Steps of this sort occur in a precursor's half-cycle of atomic layer deposition. These molecules and this surface are one of many combinations that were calculated for comparison, and need not be a working process.", "equation": "N–H* + HfCl₄ → N–HfCl₃* + HCl", "notation": "A star marks what is bound to the surface.", "surface": "GaN(10-10), with one NH₂ on each top Ga and one H on each top N", "molecules": ["HfCl₄, hafnium tetrachloride", "HCl, hydrogen chloride"], "series": [{"series": "on several surfaces: HfCl₄ binds at X–H and loses Cl as HCl", "what_changes": "the surface", "here": "GaN(10-10), with one NH₂ on each top Ga and one H on each top N"}, {"series": "on GaN(10-10), with one NH₂ on each top Ga and one H on each top N: MCl₄ binds at N–H and loses Cl as HCl", "what_changes": "the central atom M", "here": "Hf"}, {"series": "on GaN(10-10), with one NH₂ on each top Ga and one H on each top N: HfL₄ binds at N–H and loses L as HL", "what_changes": "the ligand L", "here": "Cl"}], "method": {"structures": "The slab was cut from the bulk crystal, with 4 bilayers and the same ending on its back. That and the lowest 2 bilayers are held. The best arrangements from annealing with the learned potential PET-MAD-S were at most 0.01 eV lower in DFT. The cell has r²SCAN+rVV10's own lattice constants. A learned potential (or in a few steps a rule) proposed the step's product, and r²SCAN+rVV10 in our DFT code relaxed it and the surface before the step. Lower forms may exist. The periodic cell is 10.85 by 10.35 Å at 118°, with about 10 Å of vacuum along z. For this record each method relaxed all but the 72 held atoms again, in that same cell, by our quasi-Newton optimiser on VASP's forces, to 0.015 eV/Å unless a doubt says otherwise.", "dft": "Plane-wave PAW DFT in VASP 6.6.1, with a cutoff of 520 eV, the Γ point alone, Gaussian smearing of 0.01 eV, a dipole correction, and no spin unless a note says so. A value is r²SCAN+rVV10's unless it names another method.", "vibrations": "Each method's force constants are from central differences of its forces, at ±0.03 Å, or ±0.015 Å for an H on C, N, O, F or another H. Only the atoms whose positions are listed move: the added and the reacting groups, some other groups whose bond to H the step stretches, shortens or turns, and some of the atoms that hold them. The others are held in place, and atoms that a translation of the slab relates share their constants.", "bands": "A band gathers nearby modes with one assignment, and gives their summed intensity and their mean wavenumber, weighted by the intensities of r²SCAN+rVV10's modes. Another method's modes, and those with every moving H replaced by D, are matched by overlap, and left out where that is poor. Modes under 300 cm⁻¹ aren't given, nor the slab's own, nor most that are dark because like groups move out of phase. A band's coupling is the kinetic energy that the held neighbours would have as free masses, as a share of its own. It's stated from 4%, where the band is less sure, and the band is left out from 8%, or from 30% for a ligand's own motion. Some that are given still lie among the slab's own phonons, and would mix with them.", "assignments": "Our code makes the assignments, by each bond's share of the potential energy and the bends' kinetic energies. Shares are rough for bends, and for bonds in a ring or a bridge, so a name with a share under half is unsure too. “On” lists a group's bonded neighbours, and a dash says nothing of a bond's order. Symmetric and antisymmetric compare a bridge's bonds to like atoms, and otherwise the like bonds of the atom that is named first. A skeletal bend changes the directions of the named atom's bonds to heavy atoms. Its share is scaled down above 1100 cm⁻¹, where such motion is mostly recoil. A group is called hydrogen-bonded if its H points towards a C, N, O or F within 2.2 Å, and weakly so within 2.6 Å. Those limits are 2.3 and 2.9 Å for a heavier chalcogen or halogen, and 1.8 and 2.05 Å for a hydride. A force constant is the Cartesian one between the bond's two atoms, along the bond, and not a valence one.", "intensities": "An intensity is the usual double-harmonic one, per mole of cells, for only the named directions of the field. The normal one is from the slope of the whole cell's dipole, so it includes the slab's screening, and is that for a field in the vacuum. That slope is found from the forces in fields of ±0.1 V/Å. The in-plane one sums both directions, from PBEsol's Born charges by perturbation theory, with no dipole correction. These are rough on so few k-points, and what their sum misses zero by is taken off the slab's own heavy atoms. ", "anharmonicity": "“With anharmonicity” is an estimate for stretches of H, which takes each bond as a Morse oscillator whose exponent is from DFT's forces at ±0.06 Å, with one exponent for all of a carbon's H. It's rough for hydrogen-bonded groups."}, "known_errors": ["Against 31 measured bands of groups on semiconductors, r²SCAN+rVV10's wavenumbers (with anharmonicity for stretches of H, and otherwise harmonic) are a median 0.6% off, or 12 cm⁻¹, with 12 too high. 30 are within 6%, and the worst is 7% off. Of 23 differences of 20 cm⁻¹ or more between like bands, 23 have the right sign, and their median error is 30%. That passed our marks, which were a median of 2.5%, nine in ten within 6%, four signs in five, and differences to 50%.", "Intensities weren't checked on surfaces. In 21 measured bands of 8 small gases, r²SCAN+rVV10's are a median 18% off, and lie between 0.7 and 1.6 times the measured ones, which are themselves unsure by 10 to 20%.", "The former's intensities of over 10 km/mol changed by a median of under 1% (at most 87%).", "The former's intensities of over 10 km/mol changed by a median 3% (at most 25%).", "Wavenumbers are unscaled, and are for this one structure at rest, with its periodic images moving in phase. Overtones, Fermi resonances, line widths, temperature, other conformers and sites, and coupling to groups that are held are all left out."], "before_the_step": {"moving_atoms": "Ga₄N₅H₉", "modes_given": "27 of 54", "bands": [{"assignment": "antisymmetric N–H stretch of weakly hydrogen-bonded NH₂ on Ga", "at": "N97 N103 N109 N112", "modes": 4, "harmonic_per_cm": {"r²SCAN+rVV10": 3512, "rev-vdW-DF2": 3405, "PBEsol": 3434}, "with_anharmonicity_per_cm": 3351, "harmonic_with_D_per_cm": 2581, "normal_intensity_km_per_mol": {"r²SCAN+rVV10": 0.2, "rev-vdW-DF2": 0.2, "PBEsol": 0.8}, "bond_Å": {"r²SCAN+rVV10": 1.017, "rev-vdW-DF2": 1.026, "PBEsol": 1.027}, "force_constant_eV_per_Å2": 40.3}, {"assignment": "symmetric N–H stretch of weakly hydrogen-bonded NH₂ on Ga", "at": "N97 N103 N109 N112", "modes": 4, "harmonic_per_cm": {"r²SCAN+rVV10": 3392, "rev-vdW-DF2": 3282, "PBEsol": 3270}, "range_per_cm": [3392, 3405], "with_anharmonicity_per_cm": 3225, "harmonic_with_D_per_cm": 2457, "normal_intensity_km_per_mol": {"r²SCAN+rVV10": 0.1, "rev-vdW-DF2": 0.1, "PBEsol": 0.1}, "bond_Å": {"r²SCAN+rVV10": 1.02, "rev-vdW-DF2": 1.029, "PBEsol": 1.032}, "force_constant_eV_per_Å2": 39.2, "hydrogen_bond": "2.25 Å from H to N"}, {"assignment": "N–H stretch of weakly hydrogen-bonded NH on three Ga", "at": "N92", "modes": 1, "harmonic_per_cm": {"r²SCAN+rVV10": 3332, "rev-vdW-DF2": 3217, "PBEsol": 3194}, "with_anharmonicity_per_cm": 3158, "harmonic_with_D_per_cm": 2434, "bond_Å": {"r²SCAN+rVV10": 1.027, "rev-vdW-DF2": 1.037, "PBEsol": 1.04}, "force_constant_eV_per_Å2": 37.3, "hydrogen_bond": "2.27 Å from H to N"}, {"assignment": "scissor of NH₂ on Ga", "at": "N97 N103 N109 N112", "modes": 4, "harmonic_per_cm": {"r²SCAN+rVV10": 1558, "rev-vdW-DF2": 1518, "PBEsol": 1494}, "range_per_cm": [1557, 1594], "harmonic_with_D_per_cm": 1146}, {"assignment": "bend of NH on three Ga", "at": "N92", "modes": 1, "harmonic_per_cm": {"r²SCAN+rVV10": 1034, "rev-vdW-DF2": 1025, "PBEsol": 1036}, "harmonic_with_D_per_cm": 772, "normal_intensity_km_per_mol": {"r²SCAN+rVV10": 0.0, "rev-vdW-DF2": 0.0, "PBEsol": 0.0}}, {"assignment": "bend of NH on three Ga", "at": "N92", "modes": 1, "harmonic_per_cm": {"r²SCAN+rVV10": 992, "rev-vdW-DF2": 984, "PBEsol": 978}, "harmonic_with_D_per_cm": 756, "normal_intensity_km_per_mol": {"r²SCAN+rVV10": 0.3, "rev-vdW-DF2": 0.1, "PBEsol": 0.1}}, {"assignment": "rock of NH₂ on Ga", "at": "N97 N103 N109 N112", "modes": 4, "harmonic_per_cm": {"r²SCAN+rVV10": 847, "rev-vdW-DF2": 843, "PBEsol": 840}, "range_per_cm": [846, 857], "harmonic_with_D_per_cm": 622, "normal_intensity_km_per_mol": {"r²SCAN+rVV10": 1.3, "rev-vdW-DF2": 1.0, "PBEsol": 1.2}}, {"assignment": "wag of NH₂ on Ga", "at": "N97 N103 N109 N112", "modes": 4, "harmonic_per_cm": {"r²SCAN+rVV10": 698, "rev-vdW-DF2": 704, "PBEsol": 698}, "range_per_cm": [691, 706], "harmonic_with_D_per_cm": 518}, {"assignment": "Ga–N stretch of NH₂ on Ga", "at": "N97 N103 N109 N112", "modes": 4, "harmonic_per_cm": {"r²SCAN+rVV10": 602, "rev-vdW-DF2": 577, "PBEsol": 582}, "range_per_cm": [587, 605], "harmonic_with_D_per_cm": 582, "bond_Å": {"r²SCAN+rVV10": 1.892, "rev-vdW-DF2": 1.904, "PBEsol": 1.894}, "force_constant_eV_per_Å2": 13.5}], "strongest_left_out_for_their_coupling": ["torsion of NH₂ on Ga", "antisymmetric Ga–N stretch of NH on three Ga", "symmetric Ga–N stretch of NH on three Ga"], "agreement": "rev-vdW-DF2's wavenumbers lie a mean 2.0% below r²SCAN+rVV10's, and it agrees on the order of 8 of 8 pairs of bands 20 to 200 cm⁻¹ apart. PBEsol's wavenumbers lie a mean 2.2% below r²SCAN+rVV10's, and it agrees on the order of 8 of 8 pairs of bands 20 to 200 cm⁻¹ apart.", "positions_Å": "Ga85 -2.30 7.54 16.36; Ga87 0.49 9.05 16.36; Ga89 3.28 10.57 16.36; Ga90 -5.09 6.03 16.36; N92 -0.75 4.72 16.25; N97 -1.99 6.88 18.10; H98 -2.02 7.59 18.82; H99 -2.71 6.20 18.35; N103 0.80 8.39 18.10; H104 0.78 9.11 18.83; H105 0.08 7.71 18.35; N109 3.59 9.91 18.10; H110 3.57 10.62 18.83; H111 2.88 9.23 18.35; N112 -4.78 5.37 18.10; H113 -4.81 6.08 18.83; H114 -5.50 4.68 18.35; H116 -0.93 5.10 17.19"}, "after_the_step": {"moving_atoms": "Ga₄HfN₅H₈Cl₃", "modes_given": "28 of 63", "bands": [{"assignment": "antisymmetric N–H stretch of weakly hydrogen-bonded NH₂ on Ga", "at": "N109", "modes": 1, "harmonic_per_cm": {"r²SCAN+rVV10": 3529, "rev-vdW-DF2": 3424, "PBEsol": 3428}, "with_anharmonicity_per_cm": 3367, "harmonic_with_D_per_cm": 2598, "normal_intensity_km_per_mol": {"r²SCAN+rVV10": 0.0, "rev-vdW-DF2": 0.0, "PBEsol": 0.0}, "bond_Å": {"r²SCAN+rVV10": 1.016, "rev-vdW-DF2": 1.025, "PBEsol": 1.027}, "force_constant_eV_per_Å2": 40.5, "hydrogen_bond": "2.66 Å from H to Cl"}, {"assignment": "free N–H stretch of hydrogen-bonded NH₂ on Ga", "at": "N103", "modes": 1, "harmonic_per_cm": {"r²SCAN+rVV10": 3508, "rev-vdW-DF2": 3404, "PBEsol": 3431}, "with_anharmonicity_per_cm": 3348, "harmonic_with_D_per_cm": 2568, "normal_intensity_km_per_mol": {"r²SCAN+rVV10": 0.0, "rev-vdW-DF2": 0.0, "PBEsol": 0.0}, "bond_Å": {"r²SCAN+rVV10": 1.015, "rev-vdW-DF2": 1.025, "PBEsol": 1.025}, "force_constant_eV_per_Å2": 40.7}, {"assignment": "antisymmetric N–H stretch of weakly hydrogen-bonded NH₂ on Ga and Hf", "at": "N97", "modes": 1, "harmonic_per_cm": {"r²SCAN+rVV10": 3474, "rev-vdW-DF2": 3373, "PBEsol": 3395}, "with_anharmonicity_per_cm": 3313, "harmonic_with_D_per_cm": 2556, "normal_intensity_km_per_mol": {"r²SCAN+rVV10": 0.5, "rev-vdW-DF2": 0.5, "PBEsol": 0.6}, "bond_Å": {"r²SCAN+rVV10": 1.021, "rev-vdW-DF2": 1.03, "PBEsol": 1.031}, "force_constant_eV_per_Å2": 39.1, "hydrogen_bond": "2.54 Å from H to N"}, {"assignment": "symmetric N–H stretch of weakly hydrogen-bonded NH₂ on Ga", "at": "N109", "modes": 1, "harmonic_per_cm": {"r²SCAN+rVV10": 3448, "rev-vdW-DF2": 3345, "PBEsol": 3345}, "with_anharmonicity_per_cm": 3286, "harmonic_with_D_per_cm": 2494, "bond_Å": {"r²SCAN+rVV10": 1.016, "rev-vdW-DF2": 1.025, "PBEsol": 1.027}, "force_constant_eV_per_Å2": 40.5, "hydrogen_bond": "2.68 Å from H to Cl"}, {"assignment": "symmetric N–H stretch of weakly hydrogen-bonded NH₂ on Ga and Hf", "at": "N97", "modes": 1, "harmonic_per_cm": {"r²SCAN+rVV10": 3395, "rev-vdW-DF2": 3296, "PBEsol": 3311}, "with_anharmonicity_per_cm": 3234, "harmonic_with_D_per_cm": 2455, "normal_intensity_km_per_mol": {"r²SCAN+rVV10": 1.3, "rev-vdW-DF2": 1.3, "PBEsol": 1.2}, "bond_Å": {"r²SCAN+rVV10": 1.021, "rev-vdW-DF2": 1.03, "PBEsol": 1.031}, "force_constant_eV_per_Å2": 39.1, "hydrogen_bond": "2.54 Å from H to N"}, {"assignment": "N–H stretch of weakly hydrogen-bonded NH on three Ga", "at": "N92", "modes": 1, "harmonic_per_cm": {"r²SCAN+rVV10": 3351, "rev-vdW-DF2": 3249, "PBEsol": 3228}, "with_anharmonicity_per_cm": 3179, "harmonic_with_D_per_cm": 2448, "bond_Å": {"r²SCAN+rVV10": 1.025, "rev-vdW-DF2": 1.035, "PBEsol": 1.038}, "force_constant_eV_per_Å2": 37.7, "hydrogen_bond": "2.44 Å from H to Cl"}, {"assignment": "N–H stretch of hydrogen-bonded NH₂ on Ga", "at": "N103", "modes": 1, "harmonic_per_cm": {"r²SCAN+rVV10": 3280, "rev-vdW-DF2": 3158, "PBEsol": 3094}, "with_anharmonicity_per_cm": 3093, "harmonic_with_D_per_cm": 2385, "normal_intensity_km_per_mol": {"r²SCAN+rVV10": 0.6, "rev-vdW-DF2": 0.6, "PBEsol": 1.0}, "bond_Å": {"r²SCAN+rVV10": 1.028, "rev-vdW-DF2": 1.039, "PBEsol": 1.045}, "force_constant_eV_per_Å2": 36.1, "hydrogen_bond": "2.11 Å from H to N"}, {"assignment": "N–H stretch of hydrogen-bonded NH on Ga and Hf", "at": "N112", "modes": 1, "harmonic_per_cm": {"r²SCAN+rVV10": 3248, "rev-vdW-DF2": 3116, "PBEsol": 3078}, "with_anharmonicity_per_cm": 3050, "harmonic_with_D_per_cm": 2376, "bond_Å": {"r²SCAN+rVV10": 1.03, "rev-vdW-DF2": 1.041, "PBEsol": 1.046}, "force_constant_eV_per_Å2": 35.8, "hydrogen_bond": "2.05 Å from H to N"}, {"assignment": "scissor of NH₂ on Ga", "at": "N103 N109", "modes": 2, "harmonic_per_cm": {"r²SCAN+rVV10": 1594, "rev-vdW-DF2": 1555, "PBEsol": 1529}, "range_per_cm": [1579, 1599], "by_field_per_cm": {"normal": 1590, "in_plane": 1595}, "harmonic_with_D_per_cm": 1169}, {"assignment": "scissor of NH₂ on Ga and Hf", "at": "N97", "mixed_with": "scissor of NH₂ on Ga (18%)", "modes": 1, "harmonic_per_cm": {"r²SCAN+rVV10": 1544, "rev-vdW-DF2": 1506, "PBEsol": 1474}, "harmonic_with_D_per_cm": 1133}, {"assignment": "bend of NH on Ga and Hf", "at": "N112", "modes": 1, "harmonic_per_cm": {"r²SCAN+rVV10": 995, "rev-vdW-DF2": 997, "PBEsol": 995}}, {"assignment": "bend of NH on three Ga", "at": "N92", "modes": 2, "harmonic_per_cm": {"r²SCAN+rVV10": 982, "rev-vdW-DF2": 964, "PBEsol": 967}, "range_per_cm": [973, 1006], "by_field_per_cm": {"normal": 989, "in_plane": 982}, "harmonic_with_D_per_cm": 749}, {"assignment": "rock of NH₂ on Ga", "at": "N103", "share_percent": 35, "mixed_with": "wag of NH₂ on Ga and Hf (27%); twist of NH₂ on Ga and Hf (23%)", "modes": 1, "harmonic_per_cm": {"r²SCAN+rVV10": 930, "rev-vdW-DF2": 926, "PBEsol": 948}}, {"assignment": "twist of NH₂ on Ga and Hf", "at": "N97", "share_percent": 56, "mixed_with": "rock of NH₂ on Ga (23%)", "modes": 1, "harmonic_per_cm": {"r²SCAN+rVV10": 913, "rev-vdW-DF2": 904, "PBEsol": 895}, "harmonic_with_D_per_cm": 657, "normal_intensity_km_per_mol": {"r²SCAN+rVV10": 1.0, "rev-vdW-DF2": 5.6, "PBEsol": 5.2}}, {"assignment": "wag of NH₂ on Ga and Hf", "at": "N97", "share_percent": 68, "modes": 1, "harmonic_per_cm": {"r²SCAN+rVV10": 905, "rev-vdW-DF2": 894, "PBEsol": 870}}, {"assignment": "rock of NH₂ on Ga", "at": "N109", "modes": 1, "harmonic_per_cm": {"r²SCAN+rVV10": 793, "rev-vdW-DF2": 788, "PBEsol": 785}, "harmonic_with_D_per_cm": 590}, {"assignment": "Hf–N stretch of NH on Ga and Hf", "at": "N112", "share_percent": 62, "mixed_with": "Ga–N stretch of NH on Ga and Hf (25%)", "modes": 1, "harmonic_per_cm": {"r²SCAN+rVV10": 787, "rev-vdW-DF2": 767, "PBEsol": 769}, "bond_Å": {"r²SCAN+rVV10": 1.947, "rev-vdW-DF2": 1.957, "PBEsol": 1.948}, "force_constant_eV_per_Å2": 22.6}, {"assignment": "wag of NH₂ on Ga", "at": "N103", "share_percent": 66, "mixed_with": "rock of NH₂ on Ga (26%)", "modes": 1, "harmonic_per_cm": {"r²SCAN+rVV10": 742, "rev-vdW-DF2": 741, "PBEsol": 737}, "harmonic_with_D_per_cm": 551, "normal_intensity_km_per_mol": {"r²SCAN+rVV10": 1.4, "rev-vdW-DF2": 1.7, "PBEsol": 1.8}}, {"assignment": "Ga–N stretch of NH₂ on Ga", "at": "N103 N109", "modes": 2, "harmonic_per_cm": {"r²SCAN+rVV10": 617, "rev-vdW-DF2": 602, "PBEsol": 607}, "range_per_cm": [607, 628], "by_field_per_cm": {"normal": 613, "in_plane": 619}, "harmonic_with_D_per_cm": 594, "bond_Å": {"r²SCAN+rVV10": 1.877, "rev-vdW-DF2": 1.888, "PBEsol": 1.877}, "force_constant_eV_per_Å2": 14.4}, {"assignment": "rock of NH₂ on Ga and Hf", "at": "N97", "share_percent": 67, "modes": 1, "harmonic_per_cm": {"r²SCAN+rVV10": 594, "rev-vdW-DF2": 580, "PBEsol": 566}, "harmonic_with_D_per_cm": 462, "normal_intensity_km_per_mol": {"r²SCAN+rVV10": 0.0, "rev-vdW-DF2": 5.9, "PBEsol": 1.4}}, {"assignment": "wag of NH₂ on Ga", "at": "N109", "share_percent": 56, "mixed_with": "Ga–N stretch of NH₂ on Ga (20%)", "coupling_percent": 6, "modes": 1, "harmonic_per_cm": {"r²SCAN+rVV10": 572, "rev-vdW-DF2": 566, "PBEsol": 579}, "harmonic_with_D_per_cm": 438}, {"assignment": "Ga–N stretch of NH₂ on Ga and Hf", "at": "N97", "share_percent": 37, "mixed_with": "Ga–N stretch of NH on Ga and Hf (34%); Hf–N stretch of NH on Ga and Hf (16%)", "modes": 1, "harmonic_per_cm": {"r²SCAN+rVV10": 527, "rev-vdW-DF2": 510, "PBEsol": 518}, "harmonic_with_D_per_cm": 510, "bond_Å": {"r²SCAN+rVV10": 1.971, "rev-vdW-DF2": 1.985, "PBEsol": 1.973}, "force_constant_eV_per_Å2": 7.7}, {"assignment": "Ga–N stretch of NH on Ga and Hf", "at": "N112", "share_percent": 43, "mixed_with": "Ga–N stretch of NH₂ on Ga and Hf (39%)", "modes": 1, "harmonic_per_cm": {"r²SCAN+rVV10": 506, "rev-vdW-DF2": 486, "PBEsol": 492}, "harmonic_with_D_per_cm": 479, "normal_intensity_km_per_mol": {"r²SCAN+rVV10": 0.8, "rev-vdW-DF2": 1.2, "PBEsol": 0.8}, "bond_Å": {"r²SCAN+rVV10": 1.889, "rev-vdW-DF2": 1.901, "PBEsol": 1.895}, "force_constant_eV_per_Å2": 11.6}, {"assignment": "Hf–Cl stretch of Cl on Hf", "at": "Cl148", "modes": 1, "harmonic_per_cm": {"r²SCAN+rVV10": 370, "rev-vdW-DF2": 360, "PBEsol": 367}, "harmonic_with_D_per_cm": 369, "bond_Å": {"r²SCAN+rVV10": 2.346, "rev-vdW-DF2": 2.353, "PBEsol": 2.338}, "force_constant_eV_per_Å2": 13.4}, {"assignment": "antisymmetric Hf–Cl stretch of Cl on Hf", "at": "Cl147 Cl149", "share_percent": 62, "mixed_with": "skeletal bend at Ga on four N (18%)", "coupling_percent": 8, "modes": 1, "harmonic_per_cm": {"r²SCAN+rVV10": 314, "rev-vdW-DF2": 306, "PBEsol": 306}, "harmonic_with_D_per_cm": 304, "normal_intensity_km_per_mol": {"r²SCAN+rVV10": 0.1, "rev-vdW-DF2": 0.1, "PBEsol": 0.0}, "bond_Å": {"r²SCAN+rVV10": 2.447, "rev-vdW-DF2": 2.453, "PBEsol": 2.442}, "force_constant_eV_per_Å2": 7.3}], "strongest_left_out_for_their_coupling": ["antisymmetric Ga–N stretch of NH on three Ga", "torsion of NH₂ on Ga", "bend of NH on Ga and Hf", "symmetric Ga–N stretch of NH on three Ga"], "agreement": "rev-vdW-DF2's wavenumbers lie a mean 2.3% below r²SCAN+rVV10's, and it agrees on the order of 65 of 65 pairs of bands 20 to 200 cm⁻¹ apart. PBEsol's wavenumbers lie a mean 2.3% below r²SCAN+rVV10's, and it agrees on the order of 63 of 65 pairs of bands 20 to 200 cm⁻¹ apart.", "positions_Å": "Ga85 -2.31 7.58 16.30; Ga87 0.51 9.06 16.38; Ga89 3.30 10.58 16.38; Ga90 -5.10 6.00 16.30; N92 -0.75 4.72 16.24; N97 -2.11 7.27 18.24; H98 -2.11 8.21 18.62; H99 -1.17 6.90 18.41; N103 0.88 8.38 18.10; H104 1.72 8.87 18.42; H105 0.17 8.58 18.80; N109 3.38 10.14 18.19; H110 4.11 9.53 18.54; H111 3.38 10.96 18.80; N112 -4.85 5.34 18.06; H114 -5.57 4.63 18.24; H116 -0.94 4.94 17.23; Hf145 -3.69 6.12 19.41; Cl147 -4.63 8.37 19.48; Cl148 -4.49 5.49 21.52; Cl149 -1.87 4.47 19.44"}, "difference_spectrum": {"about": "r²SCAN+rVV10's harmonic spectrum of the moving groups alone, after the step less before, for a field along the normal, with Gaussian lines 20 cm⁻¹ wide at half height. A band that only shifts makes a loss beside a gain, though one of the two can be too low or too weak to be listed. Gases aren't included. Nor are any groups that were held, whose intensities can change by as much or more, as an adsorbate screens or turns them.", "peaks": [{"per_cm": 3448, "mostly": "symmetric N–H stretch of weakly hydrogen-bonded NH₂ on Ga"}, {"per_cm": 3395, "gain": 1.2, "mostly": "symmetric N–H stretch of weakly hydrogen-bonded NH₂ on Ga and Hf"}, {"per_cm": 3352, "mostly": "N–H stretch of weakly hydrogen-bonded NH on three Ga"}, {"per_cm": 3329, "mostly": "N–H stretch of weakly hydrogen-bonded NH on three Ga"}, {"per_cm": 3248, "mostly": "N–H stretch of hydrogen-bonded NH on Ga and Hf"}, {"per_cm": 1599, "mostly": "scissor of NH₂ on Ga"}, {"per_cm": 1557, "mostly": "scissor of NH₂ on Ga"}], "held_groups": "By PBEsol's forces in fields of ±0.1 V/Å, and with each bond as a local mode, the held bonds' stretches' summed normal intensity goes from 63 to 74 km/mol for 9 N–H."}, "run_times": ["r²SCAN+rVV10 relaxation in VASP, after a rough warm-up in PBEsol, 2 runs (144 to 147 atoms): 1,072 to 1,727 s each on 32 vCPUs (AMD EPYC, Intel Xeon).", "r²SCAN+rVV10 force constants and dipole derivatives by finite differences in VASP, after a rough warm-up in PBEsol, 11 runs (144 to 147 atoms): 2,089 to 7,729 s each on 32 vCPUs (AMD EPYC, Intel Xeon).", "r²SCAN+rVV10 forces in two fields along the normal in VASP, after a rough warm-up in PBEsol, 2 runs (144 to 147 atoms): 979 to 1,077 s each on 32 vCPUs (AMD EPYC).", "rev-vdW-DF2 relaxation in VASP, after a rough warm-up in PBEsol, 2 runs (144 to 147 atoms): 1,025 to 2,067 s each on 16 vCPUs (AMD EPYC, Intel Xeon).", "rev-vdW-DF2 force constants and dipole derivatives by finite differences in VASP, after a rough warm-up in PBEsol, 9 runs (144 to 147 atoms): 1,868 to 14,330 s each on 16 vCPUs (AMD EPYC, Intel Xeon).", "rev-vdW-DF2 forces in two fields along the normal in VASP, after a rough warm-up in PBEsol, 2 runs (144 to 147 atoms): 885 to 1,182 s each on 16 vCPUs (AMD EPYC, Intel Xeon).", "PBEsol relaxation in VASP, after a rough warm-up in PBEsol, 2 runs (144 to 147 atoms): 924 to 1,484 s each on 16 vCPUs (AMD EPYC).", "PBEsol force constants and dipole derivatives by finite differences in VASP, after a rough warm-up in PBEsol, 9 runs (144 to 147 atoms): 1,015 to 9,258 s each on 16 vCPUs (AMD EPYC, Intel Xeon).", "PBEsol Born charges by perturbation theory in VASP, after a rough warm-up in PBEsol, 2 runs (144 to 147 atoms): 7,022 to 21,286 s each on 16 vCPUs (AMD EPYC).", "PBEsol forces in two fields along the normal in VASP, after a rough warm-up in PBEsol, 2 runs (144 to 147 atoms): 526 to 877 s each on 16 vCPUs (AMD EPYC, Intel Xeon)."]}